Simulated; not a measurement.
{"material": "amorphous SiO₂/largely crystalline HfO₂ with an oxide layer of 75% Tc and 25% B", "family": "dipole layers between amorphous silica and largely crystalline hafnia", "design": {"dopant": "B", "codopant": "Tc", "share": 75}, "added_cations_1e14_per_cm2": {"B": 1.81, "Tc": 5.44}, "method": "Learned potentials made this structure. NEP89 quenched the two films, and PET-MAD relaxed them, and then, with every mass set to 25 u, melted the middle of the stack at 5000 K, held it at 3200 K for 4.5 ps, cooled it to 1400 K in 9 ps and then to 100 K, and relaxed it. r²SCAN at 500 eV (PAW, Γ point, dipole correction) then relaxed it for up to 12 steps, towards 0.12 eV/Å. Atoms tagged 0 stayed where the potentials put them, and those tagged 2 moved as one body. The undoped stacks' and crystalline oxides' values were calculated beforehand in the DFT code, with the same PAW files. A threshold shift is the vacuum step of a blank, which is the same stack with a layer of HfO₂, less this stack's. In trials with Tc alone, no chain of bonds joined the silica to the hafnia in 8 of 11 cells. The shift of such a cell is that of two separate faces with the oxide between them, and not of a bonded gate stack.", "check_against_measurements": "This method missed its check: for six elements, differences between mean shifts were 0.32 V off, where 0.25 was allowed and predicting no change gives 0.44. That supports a large change's direction, and not its size. The other quantities are unchecked. No measured shift was compared for B. No measured shift was compared for Tc.", "limits": "There is no silicon channel, gate metal or fixed charge, and the layer was put at the interface by hand. The potentials have no explicit long-range electrostatics. PET-MAD's energies favour large dipoles more than r²SCAN's do, so it probably exaggerates differences between layers. The slab's free faces can set its gap. The melt's height is fixed by an assumed volume for each oxide, which the added thickness mostly repeats.", "note": "This is one small glass. Its step scatters from glass to glass by 0.6 to 1.2 V, depending on the layer, so only the mean of many is a prediction. A state's shares are as the DFT code divides it among the atoms, and another division would give other shares.", "zero_of_the_shifts": "The blank only adds HfO₂ to HfO₂, which should shift nothing, yet its vacuum step lies 0.26 ± 0.05 V from that of the stack with no layer, for an unknown cause. So the zero of these shifts is unsure by about that much, and those from the blank were mostly more negative than the measured ones.", "r2SCAN": {"vacuum_step_hafnia_less_silica_eV": -0.858, "slab_gap_eV": 1.05, "highest_filled_state_shares": {"O": 0.96, "Si": 0.0, "Hf": 0.04, "B": 0.0, "Tc": 0.0}, "lowest_empty_state_shares": {"O": 0.48, "Si": 0.0, "Hf": 0.03, "B": 0.0, "Tc": 0.49}, "threshold_shift_V": -0.787, "largest_force_left_eV_per_angstrom": 0.551, "dopants": {"B": {"effective_coordination_number": 2.89, "oxygen_bond_angstrom": 1.359, "share_of_its_oxygens_on_Si": 0.0, "share_of_its_oxygens_on_Hf": 0.6}, "Tc": {"effective_coordination_number": 3.94, "oxygen_bond_angstrom": 1.727, "share_of_its_oxygens_on_Si": 0.08, "share_of_its_oxygens_on_Hf": 0.42}}, "Si_O_Si_bridges": 47, "oxygens_on_one_Si": 2, "O_O_bonds": 0}, "structure_from_the_learned_potentials": {"cell_angstrom": [10.5, 10.5, 31.0], "elements": "O Si Si O O Si Si O O Si O O Si O O O O O Si O O O O O O O O O Si O O Si O O O Si Si O O O Si O O O Si O O Si O O Si Si Si O Si O O O O Si O O Si Si Si O Si Si O O O O O O Hf O Hf Hf O O O O Hf Hf O Hf O O O O O O Hf Hf O O Hf Hf O O Hf O O Hf Hf O O O O Hf Hf O O Hf O O Hf O O O O O Hf O O Hf O Hf O Hf O O O O Hf O O O Hf O O O O Hf B O Tc O O Tc O Tc Tc B O O O O O O O O O O Tc O O Tc O O O O O O O O", "tags": "01110100000101101000111101010101000000001111011110100011100101011101100111221122212122111222121122112212222111121121112212121211122222121122112111111111111111111111111111111111", "positions_angstrom": [[0.079, 10.281, 7.471], [7.505, 3.018, 11.329], [6.836, 5.676, 10.516], [1.184, 3.478, 9.577], [1.404, 2.57, 7.267], [6.442, 3.3, 8.826], [5.028, 10.358, 6.835], [2.867, 2.865, 5.157], [10.083, 4.404, 7.49], [9.795, 4.608, 5.879], [2.537, 8.238, 8.239], [7.619, 2.68, 9.742], [1.362, 2.436, 5.645], [9.134, 8.262, 11.44], [4.824, 0.481, 10.893], [9.0, 10.304, 5.311], [7.576, 6.968, 9.897], [5.268, 10.115, 8.414], [1.043, 3.939, 8.067], [8.203, 4.44, 5.528], [8.84, 9.071, 8.914], [5.647, 6.195, 11.463], [1.58, 1.567, 17.439], [0.793, 8.906, 10.101], [4.459, 1.349, 6.531], [0.698, 2.306, 11.752], [0.972, 0.906, 5.255], [4.718, 8.454, 10.474], [0.024, 10.211, 5.833], [2.024, 4.675, 11.629], [4.045, 9.175, 6.302], [4.769, 2.082, 10.823], [6.815, 3.069, 7.311], [0.403, 8.743, 5.312], [2.076, 5.134, 7.672], [9.358, 0.05, 8.523], [3.682, 5.298, 7.894], [0.218, 3.483, 5.118], [10.279, 6.094, 5.429], [7.656, 1.917, 5.192], [4.63, 7.427, 11.717], [4.166, 6.616, 16.472], [7.723, 4.639, 11.426], [3.253, 2.482, 11.157], [0.621, 7.326, 6.052], [3.666, 5.41, 9.538], [5.957, 2.69, 11.785], [5.443, 9.804, 10.003], [6.975, 9.571, 10.497], [2.228, 7.192, 5.841], [0.083, 8.964, 11.58], [4.264, 2.882, 6.003], [7.805, 0.562, 6.057], [8.265, 0.832, 7.602], [9.952, 1.353, 11.371], [5.09, 2.539, 9.301], [6.323, 4.878, 9.192], [6.435, 10.212, 6.052], [4.238, 3.925, 7.26], [2.508, 5.849, 10.631], [4.31, 6.599, 7.14], [1.23, 6.444, 9.838], [3.308, 7.849, 6.85], [1.813, 3.192, 11.04], [1.135, 7.793, 8.931], [9.781, 0.969, 9.789], [7.058, 3.302, 5.74], [8.105, 8.449, 10.206], [3.101, 6.954, 11.614], [5.545, 3.432, 5.123], [0.199, 7.421, 7.636], [8.64, 2.091, 11.999], [4.349, 6.633, 22.068], [5.328, 1.31, 17.468], [4.249, 3.744, 24.356], [0.367, 3.746, 25.83], [4.938, 7.509, 20.279], [0.321, 2.218, 21.769], [5.664, 5.499, 23.873], [3.134, 5.494, 24.068], [2.808, 0.242, 25.879], [1.559, 6.326, 21.179], [6.912, 1.993, 25.456], [0.632, 0.181, 18.434], [8.386, 5.494, 24.068], [6.913, 8.992, 25.456], [8.454, 9.208, 19.789], [3.076, 1.165, 19.744], [9.552, 0.265, 22.203], [8.058, 7.242, 25.88], [5.618, 3.747, 25.828], [5.661, 1.996, 23.871], [7.94, 7.185, 19.253], [1.664, 8.991, 25.458], [5.713, 5.562, 14.54], [4.263, 0.612, 22.14], [1.663, 5.492, 25.459], [4.25, 7.244, 24.357], [4.587, 3.798, 22.22], [10.464, 4.371, 19.746], [1.663, 1.993, 25.456], [0.367, 0.246, 25.83], [6.026, 8.148, 15.582], [9.5, 3.744, 24.356], [9.499, 7.245, 24.356], [0.366, 7.248, 25.832], [0.412, 1.997, 23.873], [9.179, 0.278, 18.142], [8.213, 5.4, 20.393], [1.37, 7.78, 19.463], [6.248, 5.228, 21.792], [3.136, 8.993, 24.068], [1.745, 0.621, 22.193], [3.879, 5.289, 18.118], [8.058, 0.242, 25.879], [6.908, 0.144, 21.841], [1.377, 3.272, 18.381], [9.346, 7.359, 22.238], [2.808, 7.24, 25.881], [3.135, 1.995, 24.067], [1.312, 9.65, 20.211], [8.385, 8.994, 24.068], [8.281, 9.278, 21.849], [2.809, 3.743, 25.882], [0.482, 1.796, 19.804], [9.499, 0.244, 24.355], [2.943, 4.044, 19.524], [10.183, 5.686, 21.484], [1.782, 3.548, 21.885], [4.248, 0.244, 24.355], [5.616, 0.248, 25.829], [0.414, 5.498, 23.874], [8.385, 1.995, 24.066], [5.616, 7.247, 25.832], [3.086, 4.921, 21.344], [0.413, 8.997, 23.872], [7.912, 2.888, 19.107], [7.225, 2.593, 15.769], [6.914, 5.492, 25.458], [5.664, 8.997, 23.873], [5.608, 1.715, 19.791], [9.664, 3.791, 22.246], [8.059, 3.742, 25.881], [5.984, 1.877, 21.771], [5.982, 1.032, 18.726], [5.376, 4.121, 17.187], [1.263, 8.561, 14.604], [2.332, 4.572, 17.192], [6.841, 7.452, 21.161], [4.524, 6.72, 14.755], [8.02, 5.442, 17.891], [5.642, 2.638, 16.295], [2.908, 0.117, 21.027], [8.191, 10.205, 18.826], [6.87, 0.021, 18.641], [8.353, 8.044, 17.316], [10.312, 10.464, 12.094], [6.06, 7.448, 18.661], [3.733, 9.064, 20.666], [5.115, 5.354, 20.081], [1.137, 8.835, 17.827], [0.95, 8.296, 12.789], [9.959, 3.638, 17.505], [10.068, 6.986, 19.597], [8.869, 4.209, 18.778], [8.321, 6.895, 14.718], [3.205, 6.905, 19.121], [7.76, 8.173, 15.653], [3.171, 5.978, 14.113], [8.315, 9.615, 14.989], [4.884, 7.904, 13.247], [0.63, 10.028, 15.089], [4.606, 2.504, 14.995], [2.94, 8.553, 14.934], [7.086, 3.48, 21.817], [0.509, 7.33, 15.445]]}, "structure_after_r2SCAN": {"cell_angstrom": [10.5, 10.5, 31.0], "elements": "O Si Si O O Si Si O O Si O O Si O O O O O Si O O O O O O O O O Si O O Si O O O Si Si O O O Si O O O Si O O Si O O Si Si Si O Si O O O O Si O O Si Si Si O Si Si O O O O O O Hf O Hf Hf O O O O Hf Hf O Hf O O O O O O Hf Hf O O Hf Hf O O Hf O O Hf Hf O O O O Hf Hf O O Hf O O Hf O O O O O Hf O O Hf O Hf O Hf O O O O Hf O O O Hf O O O O Hf B O Tc O O Tc O Tc Tc B O O O O O O O O O O Tc O O Tc O O O O O O O O", "tags": "01110100000101101000111101010101000000001111011110100011100101011101100111221122212122111222121122112212222111121121112212121211122222121122112111111111111111111111111111111111", "positions_angstrom": [[0.079, 10.281, 7.471], [7.474, 2.982, 11.323], [6.85, 5.65, 10.494], [1.17, 3.488, 9.58], [1.404, 2.57, 7.267], [6.411, 3.269, 8.821], [5.028, 10.358, 6.835], [2.867, 2.865, 5.157], [10.083, 4.404, 7.49], [9.795, 4.608, 5.879], [2.537, 8.238, 8.239], [7.579, 2.635, 9.739], [1.362, 2.436, 5.645], [9.105, 8.24, 11.399], [4.805, 0.444, 10.889], [9.0, 10.304, 5.311], [7.597, 6.922, 9.841], [5.268, 10.115, 8.414], [1.043, 3.939, 8.067], [8.203, 4.44, 5.528], [8.806, 9.077, 8.89], [5.688, 6.212, 11.451], [1.597, 2.432, 17.317], [0.762, 8.91, 10.077], [4.459, 1.349, 6.531], [0.663, 2.306, 11.748], [0.972, 0.906, 5.255], [4.663, 8.408, 10.349], [0.024, 10.211, 5.833], [2.034, 4.658, 11.636], [4.045, 9.175, 6.302], [4.736, 2.046, 10.809], [6.815, 3.069, 7.311], [0.403, 8.743, 5.312], [2.076, 5.134, 7.672], [9.358, 0.05, 8.523], [3.682, 5.298, 7.894], [0.218, 3.483, 5.118], [10.279, 6.094, 5.429], [7.656, 1.917, 5.192], [4.664, 7.447, 11.643], [4.473, 7.324, 16.379], [7.716, 4.6, 11.407], [3.218, 2.441, 11.14], [0.621, 7.326, 6.052], [3.67, 5.41, 9.541], [5.921, 2.665, 11.767], [5.417, 9.774, 9.984], [6.932, 9.503, 10.501], [2.228, 7.192, 5.841], [0.049, 8.935, 11.557], [4.264, 2.882, 6.003], [7.805, 0.562, 6.057], [8.265, 0.832, 7.602], [9.933, 1.331, 11.38], [5.06, 2.504, 9.286], [6.299, 4.844, 9.193], [6.435, 10.212, 6.052], [4.238, 3.925, 7.26], [2.528, 5.843, 10.657], [4.31, 6.599, 7.14], [1.26, 6.463, 9.866], [3.308, 7.849, 6.85], [1.792, 3.184, 11.041], [1.139, 7.789, 8.93], [9.776, 0.959, 9.794], [7.058, 3.302, 5.74], [8.082, 8.416, 10.167], [3.155, 6.911, 11.674], [5.545, 3.432, 5.123], [0.199, 7.421, 7.636], [8.6, 2.044, 11.993], [4.396, 7.426, 21.94], [5.263, 2.092, 17.381], [4.297, 4.594, 24.251], [0.415, 4.597, 25.726], [4.935, 8.325, 20.128], [0.326, 3.078, 21.67], [5.712, 6.349, 23.768], [3.183, 6.344, 23.963], [2.857, 1.093, 25.774], [1.593, 7.143, 21.067], [6.961, 2.843, 25.352], [0.716, 1.045, 18.389], [8.434, 6.344, 23.964], [6.962, 9.843, 25.352], [8.416, 10.079, 19.714], [3.116, 1.798, 19.592], [9.592, 1.128, 22.098], [8.106, 8.092, 25.776], [5.666, 4.597, 25.724], [5.71, 2.847, 23.766], [7.978, 8.085, 19.141], [1.712, 9.842, 25.353], [6.283, 6.172, 14.694], [4.309, 1.317, 21.995], [1.712, 6.343, 25.354], [4.298, 8.094, 24.253], [4.628, 4.628, 22.103], [10.481, 5.266, 19.56], [1.711, 2.843, 25.352], [0.416, 1.097, 25.725], [6.218, 8.881, 15.309], [9.549, 4.594, 24.252], [9.548, 8.096, 24.252], [0.415, 8.098, 25.728], [0.461, 2.848, 23.768], [9.261, 1.144, 18.125], [8.281, 6.255, 20.196], [1.463, 8.673, 19.448], [6.258, 6.117, 21.694], [3.184, 9.843, 23.964], [1.779, 1.501, 22.09], [3.932, 6.056, 18.026], [8.107, 1.093, 25.774], [6.952, 1.049, 21.732], [1.383, 4.143, 18.215], [9.356, 8.207, 22.121], [2.856, 8.091, 25.776], [3.183, 2.846, 23.963], [1.206, 10.524, 20.206], [8.433, 9.845, 23.964], [8.316, 10.165, 21.772], [2.858, 4.593, 25.777], [0.582, 2.705, 19.707], [9.547, 1.095, 24.25], [2.945, 4.858, 19.419], [10.193, 6.559, 21.331], [1.825, 4.367, 21.814], [4.297, 1.095, 24.251], [5.665, 1.098, 25.724], [0.463, 6.348, 23.769], [8.434, 2.845, 23.962], [5.665, 8.097, 25.727], [3.09, 5.726, 21.24], [0.462, 9.847, 23.768], [7.899, 3.848, 18.918], [7.254, 3.29, 15.71], [6.962, 6.343, 25.353], [5.712, 9.847, 23.769], [5.583, 2.567, 19.688], [9.704, 4.664, 22.117], [8.108, 4.593, 25.776], [6.012, 2.783, 21.674], [5.972, 1.884, 18.629], [5.477, 4.852, 17.163], [1.286, 8.591, 14.511], [2.456, 5.336, 17.02], [6.844, 8.211, 21.047], [4.904, 7.124, 14.697], [8.033, 6.395, 17.715], [5.672, 3.396, 16.216], [2.907, 0.871, 20.97], [8.227, 11.094, 18.754], [6.933, 0.956, 18.512], [8.4, 9.007, 17.204], [10.297, 10.434, 12.091], [6.112, 8.439, 18.569], [3.457, 9.674, 20.646], [5.16, 6.21, 19.93], [1.279, 9.717, 17.805], [0.9, 8.198, 12.735], [9.969, 4.523, 17.317], [10.127, 7.908, 19.497], [8.894, 5.141, 18.559], [8.841, 8.332, 14.498], [3.252, 7.716, 18.94], [7.885, 9.283, 15.535], [3.713, 6.057, 14.191], [8.095, 10.914, 15.158], [5.028, 8.138, 13.071], [0.571, 10.019, 14.995], [4.645, 3.352, 14.904], [2.972, 8.786, 14.6], [7.124, 4.359, 21.65], [0.849, 7.341, 15.529]]}, "run_times": ["melt and quench of 2 cells with the learned potential PET-MAD, 64 runs (176 atoms): 3,810 to 7,221 s each on 4 vCPUs (AMD EPYC).", "r²SCAN relaxation, 127 runs (176 atoms): 197 to 989 s each on 16 vCPUs (AMD EPYC, Intel Xeon).", "HSE06 single point, 3 runs (176 atoms): 1,290 to 1,454 s each on 16 vCPUs (AMD EPYC, Intel Xeon)."]}